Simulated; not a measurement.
{"formula": "C30H30N2O16Tm2", "space_group": "P-1", "property": "Bader charges", "method": {"name": "r²SCAN+rVV10, with Bader's analysis of the density", "program": "our DFT code", "known_error": "In our tests on ten compounds of lanthanides with 4f in the core, our DFT code's charge on the lanthanide was 0.03 to 0.08 e higher than VASP's, and no other element's differed by more."}, "notes": ["Sites are numbered by element in the order of the structure's list, and are given only where an element's atoms differ by 0.05 e or more.", "A Bader charge is not an oxidation state: in a salt it's usually smaller, and in an alloy it also counts how the atoms share the space.", "Our own script averages the atoms' charges, and gives any maximum of the density on a bond between two like atoms of a non-metal or metalloid to those atoms.", "The remaining notes are on the crystal's structure and ground state.", "Tm is calculated as trivalent, with its 4f electrons held in the core, so their moment and levels are left out. Its PAW file is pslibrary's, regenerated with an added f projector that was set by agreement with VASP.", "Tm's empty 4f level may really lie below the conduction band, and narrow the gap.", "The gap in r²SCAN+rVV10 is usually too narrow, unless a real 4f level lies inside it."], "caution": "The crystal's structure or ground state is in some doubt; see the notes after the results.", "values": {"mean_charges_e": {"N": -1.31, "H": 0.15, "Tm": 2.31, "C": 0.46, "O": -1.28}, "charges_of_unlike_sites_e": {"H1": 0.03, "H2": 0.11, "H3": 0.08, "H4": 0.05, "H5": 0.08, "H6": 0.05, "H7": 0.65, "H8": 0.11, "H9": 0.06, "H10": 0.64, "H11": 0.09, "H12": 0.06, "H13": 0.11, "H14": 0.1, "H15": 0.07, "C1": 0.32, "C2": -0.03, "C3": -0.03, "C4": -0.04, "C5": -0.03, "C6": -0.04, "C7": -0.02, "C8": 1.68, "C9": 0.33, "C10": 1.51, "C11": 1.68, "C12": 1.72, "C13": -0.04, "C14": -0.03, "C15": -0.03, "O1": -1.28, "O2": -1.28, "O3": -1.28, "O4": -1.26, "O5": -1.27, "O6": -1.27, "O7": -1.27, "O8": -1.31}, "mean_basin_volumes_Å3": {"N": 11.4, "H": 5.5, "Tm": 11.7, "C": 9.1, "O": 15.7}}, "structure": {"cell": {"a": 8.422, "b": 10.208, "c": 10.732, "alpha": 61.9, "beta": 70.95, "gamma": 84.23}, "sites": [["N", "2i", 0.117, 0.2242, 0.2917], ["H", "2i", -0.0942, 0.0854, 0.452], ["H", "2i", -0.0453, 0.2328, 0.4827], ["H", "2i", 0.0341, 0.333, 0.8871], ["H", "2i", 0.137, 0.729, 0.6566], ["H", "2i", 0.1437, 0.1713, 0.7339], ["H", "2i", 0.0545, 0.1497, 0.1612], ["H", "2i", 0.0774, 0.4214, 0.609], ["H", "2i", 0.254, 0.6202, 0.9832], ["H", "2i", 0.1592, 0.0208, 0.2849], ["H", "2i", 0.2376, 0.4282, 0.6524], ["H", "2i", 0.3035, 0.9829, 0.8887], ["H", "2i", 0.2734, 0.1788, 0.1215], ["H", "2i", 0.3448, 0.3426, 0.1716], ["H", "2i", 0.4777, 0.7419, 0.7012], ["H", "2i", 0.5221, 0.956, 0.741], ["Tm", "2i", 0.3654, 0.5657, 0.3328], ["C", "2i", -0.0495, 0.2016, 0.3998], ["C", "2i", 0.0169, 0.4066, 0.9362], ["C", "2i", 0.0813, 0.096, 0.8503], ["C", "2i", 0.0898, 0.8937, 0.0855], ["C", "2i", 0.1426, 0.5687, 0.9903], ["C", "2i", 0.1593, 0.4742, 0.9267], ["C", "2i", 0.1705, 0.9908, 0.9358], ["C", "2i", 0.185, 0.7744, 0.1732], ["C", "2i", 0.1531, 0.1385, 0.2104], ["C", "2i", 0.2277, 0.3268, 0.2621], ["C", "2i", 0.3292, 0.4435, 0.8501], ["C", "2i", 0.4569, 0.7523, 0.4527], ["C", "2i", 0.4897, 0.8553, 0.6135], ["C", "2i", 0.479, 0.8806, 0.477], ["C", "2i", 0.5119, 0.9741, 0.6361], ["O", "2i", 0.1121, 0.6872, 0.3106], ["O", "2i", 0.1868, 0.4749, 0.5721], ["O", "2i", 0.203, 0.4022, 0.3296], ["O", "2i", 0.3355, 0.758, 0.1109], ["O", "2i", 0.3435, 0.3662, 0.7826], ["O", "2i", 0.3925, 0.7742, 0.3546], ["O", "2i", 0.4581, 0.496, 0.8504], ["O", "2i", 0.5022, 0.6267, 0.5319]], "relaxed_in": "r²SCAN+rVV10", "starting_structure": "a measured one from the Crystallography Open Database"}, "ground_state": {"method": "r²SCAN+rVV10", "program": "our DFT code", "energy_above_hull_meV_per_atom": 147, "magnetic_order_without_4f_moments": "none"}, "notes_on_the_results": {"notes": ["The basins leave out 4% of the cell, where the density is under 0.001 electrons per bohr³.", "The remaining notes are on the crystal's structure and ground state.", "The crystal's relaxation moved far from the starting structure.", "Its volume ends 9% smaller than in the measured structure from which it began."]}, "run_times": {"this_property": ["Our DFT code, r²SCAN+rVV10 single point with Bader charges (80 atoms, 60 k-points): 57 s on 16 vCPUs (AMD EPYC)."]}}